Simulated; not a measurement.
{"formula": "NaLiPbSe2", "space_group": "C2/m", "property": "electric field gradients and quadrupole couplings", "method": {"name": "r²SCAN+rVV10", "program": "dft", "known_error": "In our tests on 74 crystals, 83 quadrupole couplings of various elements lay typically 10% from the measured ones, and within 25% four times in five, though small ones can be far off."}, "notes": ["The gradients are for atoms at rest. Vzz is the tensor's principal value of largest size. A coupling is the size of eQVzz/h, for the isotope's tabulated quadrupole moment Q (Stone, IAEA, INDC(NDS)-0833, 2021). A site's number counts its element's sites in the structure's order.", "Spin–orbit coupling is left out, which can move the gradients at and beside Pb. In our tests it moved some heavy elements' by next to nothing, and Bi's in Bi₂Se₃ by over half.", "We haven't compared a gradient at Pb with measurement, so the known error doesn't cover it.", "The remaining notes are on the crystal's structure and ground state.", "Without spin–orbit coupling, the gap in r²SCAN+rVV10 of a compound of Pb, Bi or Po can be far wider than the real one, as it is in PbTe and Bi₂Te₃.", "With spin–orbit coupling a gap in r²SCAN+rVV10 is usually too narrow, so it needn't be nearer the real one than the gap without."], "structure": {"cell": {"a": 15.11, "b": 4.216, "c": 8.007, "beta": 98.96}, "sites": [["Na", "4i", 0.2164, 0, 0.3037], ["Li", "4i", 0.1889, 0, 0.917], ["Pb", "4i", 0.4715, 0, 0.273], ["Se", "4i", 0.135, 0, 0.603], ["Se", "4i", 0.3612, 0, 0.9516]], "relaxed_in": "r²SCAN+rVV10", "starting_structure": "a calculated one from the Alexandria database"}, "values": {"sites": {"Na": {"Vzz_1e21_V_per_m2": 0.2, "asymmetry": 0.56, "Vzz_axis": "along a", "isotope": "23Na", "quadrupole_coupling_size_MHz": 0.506, "highest_NQR_line_MHz": 0.266}, "Li": {"Vzz_1e21_V_per_m2": 0.034, "asymmetry": 0.42, "isotope": "7Li", "quadrupole_coupling_size_MHz": 0.033, "highest_NQR_line_MHz": 0.017}, "Pb": {"Vzz_1e21_V_per_m2": -14.0, "asymmetry": 0.52}, "Se1": {"Vzz_1e21_V_per_m2": -13.1, "asymmetry": 0.04}, "Se2": {"Vzz_1e21_V_per_m2": 13.5, "asymmetry": 0.24}}}, "ground_state": {"method": "r²SCAN+rVV10", "program": "dft", "energy_above_hull_meV_per_atom": 74, "magnetic_order": "none"}, "run_times": {"this_property": ["r²SCAN+rVV10 single point with electric field gradients (10 atoms, 160 k-points): 11 s on 16 vCPUs (Intel Xeon)."]}}